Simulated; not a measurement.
{"title": "On amorphous SiO₂ with 4.1 F per nm², HI hands one I to one Si atom, and leaves with one of the surface's halogen atoms", "sort": "barrier of a ligand exchange", "process": "A model of a step in thermal atomic layer etching. Materials and reagents are varied systematically, so this pair needn't be a known or workable etch.", "equation": "F* + HI → I* + HF", "notation": "A star marks what is bound to the surface. Each gas is the one written molecule, though some would condense or form dimers, as those of Al and Ga do strongly.", "surface": "amorphous SiO₂ with 4.1 F per nm². The reacting atom is one of the top Si atoms, chosen for its bonds to F. It starts with 3 O and 1 F as neighbours, of which 1 F is terminal. Only paths that hand the ligand to that atom were searched.", "series": [{"series": "On fluorides and fluorinated surfaces, HI hands one I to a metal atom, and leaves with one of the surface's halogen atoms", "what_changes": "the surface", "here": "amorphous SiO₂ with 4.1 F per nm²"}, {"series": "On amorphous SiO₂ with 4.1 F per nm², HL hands one L to one Si atom, and leaves with one of the surface's halogen atoms", "what_changes": "the ligand L", "here": "I"}], "method": {"slab": "The slab was cut from a glass that the learned potential PET-MAD-S 1.6 quenched from the melt, and that r²SCAN+rVV10 relaxed to zero stress. Its lower part is held, and the cut bonds there are capped with H or OH. That potential chose which silanols to condense, and annealed the top, and r²SCAN+rVV10 then chose among several forms. F took the place of every silanol's OH, and one Si bears two. A search with that potential then led to a lower form of its top, which DFT confirmed and relaxed. For this record DFT relaxed all but the 43 held atoms of the slab's 95 (Si₂₉H₆O₅₄F₆), in a periodic cell of 12.05 by 12.04 Å at 91° (1.45 nm²) that is 27.5 Å high.", "dft": "Plane-wave PAW DFT, with a cutoff of 570 eV (around which the plane waves fade out), the Γ point alone, Gaussian smearing of 0.02 eV and a dipole correction. Each gas is one molecule in a box, at the same cutoff. Structures were converged on r²SCAN+rVV10's own forces, to 0.03 eV/Å unless a doubt says otherwise, by our optimiser, in which a learned potential only chooses the next point. Each energy is then a single point with a search for lower electronic states, magnetic ones included. The values in HSE06-D3(BJ), rev-vdW-DF2, RPBE and ωB97M-V are such single points on r²SCAN+rVV10's structures, and not those methods' own minima or saddles. RPBE has no dispersion term, so can put a state that dispersion binds, as it does a large adsorbed molecule, far too high.", "search": "Paths were searched with the potential PET-MAD (PET-MAD-S 1.6, learned from r²SCAN without spin), with D3(BJ) added. From 1 choice of reacting atoms it relaxed 224 poses with the bonds half made, tried to climb from 32 of them to saddles, and drove the bonds from 20 other starts, and found 50 paths, repeats included. 4 of the lowest paths were then tried in DFT. The record gives one that runs downhill from the gas if there is one, and otherwise the lowest, preferring those without side reactions. Each saddle has a negative curvature in DFT, and was followed down on both sides. A lower path, or another reaction altogether, may exist. Any barrier between the gas and the path's start wasn't searched for in DFT. Where a path's products lie above its saddle, it was ranked mostly by their energy in the potential. The potential also searched for deeper bound states, from about 30 starts in which the ligand had already passed. By the potential, none was deep enough for its rise to the products to exceed the path's largest.", "clusters": "A value “on a cluster” is the slab's in ωB97M-V, plus the named method's less ωB97M-V's on H4FIO3Si, which is cut from each structure around the reacting atoms, with H on its 3 cut bonds. A gas is its own cluster. Those runs are the DFT code's, all-electron and scalar-relativistic, with the functionals in x2c-TZVPPall with added diffuse functions, and with no counterpoise correction. CCSD(T) is on restricted Hartree–Fock orbitals, with a frozen core and frozen natural orbitals, in x2c-TZVPPall, and MP2 adds the step to x2c-QZVPPall with diffuse functions, without extrapolating. Whatever the cluster leaves out, such as most of a molecule's binding by dispersion, stays the hybrid's. As a test of the cut, the change from r²SCAN+rVV10 to ωB97M-V in the barrier differs by 0.03 eV between cluster and slab, or 2% of that value.", "zero_point_terms": "They are harmonic, from the vibrations of 7 atoms at and around the reacting bonds, with all the others held.", "warnings": "The optimiser's points go through the program's interface for dynamics, which can warn of a trajectory's energy whenever the search jumps to an unrelated structure. A real change of electronic state at a given structure shows against its single point, and is then listed as a doubt."}, "known_errors": ["This sort missed our check against the temperatures at which chlorosilanes begin to exchange Cl for F on fluoride powders, which tests only an order. Over 14 cases, the path's highest point over the free reagent in r²SCAN+rVV10 put 16 of 22 like pairs (73%) in the measured order, where the mark was 75% and chance gives 50%. No other reagent or sort of surface was tested. Si(CH₃)₄, which doesn't react, lay above SiCl₄ on 5 of the 5 fluorides that have both values, where the mark was 5 of 6. No single step's measured barrier was found.", "A search with twice the effort and another seed led DFT to a highest saddle or a product over 0.1 eV lower in 8 of 28 repeated cases (by up to 1.19 eV), and to another sort of outcome in 3. On bare oxides alone, it found a lower one in 4 of 7. A finer k-mesh changed 14 cases' energies by 0.003 eV on average (0.4% of their mean size), and by at most 0.01.", "Molecules and crystals passed our check of the changes between like cases, against measured or tabulated enthalpies, which include the vibrations that these energies lack. r²SCAN+rVV10's mean errors, with their shares of the enthalpies' mean size, were 0.17 eV (5%) for 19 sublimations of halides, 0.10 eV (9%) for 13 gaseous dimers and adducts, 0.31 eV (33%) for 9 gas reactions that each exchange two to four F for Cl (half of it from InF₃ alone) and 0.33 eV (35%) for 4 reactions that form gaseous acetylacetonates. In the first two groups its values mostly lie above the enthalpies. On r²SCAN+rVV10's structures the four shares were 4, 8, 50 and 52% in HSE06-D3(BJ); 11, 10, 39 and 46% in rev-vdW-DF2; 43, 42, 41 and 53% in RPBE; 4, 5, 35 and 24% in ωB97M-V.", "Energies are electronic ones, extrapolated to no smearing, with no zero-point, thermal or entropy terms and no spin–orbit coupling. They hold for this slab and coverage, and the slab's size wasn't varied for this case."], "reacting_bonds": {"site_and_mechanism": "H goes to a terminal F of the same Si atom", "bonds_to_form": ["I97–Si75", "H96–F90"], "bonds_to_break": ["H96–I97"], "bonds_free_to_break_or_stay": ["F90–Si75"]}, "outcome": "One saddle was found on the path.", "values": [{"quantity": "barrier", "definition": "The energy of the saddle less that of the path's start.", "eV": {"r²SCAN+rVV10": 1.95, "CCSD(T) on a cluster": 2.29, "HSE06-D3(BJ)": 1.99, "rev-vdW-DF2": 1.82, "RPBE": 1.57, "ωB97M-V": 2.11}, "agreement": "The slab's 4 methods with dispersion span 0.29 eV, or 15% of r²SCAN+rVV10's value.", "zero_point_term_to_add_eV": {"r²SCAN+rVV10": 0.0}}, {"quantity": "saddle's energy from the gas", "definition": "The energy of the saddle less that of the reactants apart. It's negative where the saddle lies below the gas's level.", "eV": {"r²SCAN+rVV10": 1.65, "CCSD(T) on a cluster": 1.98, "HSE06-D3(BJ)": 1.6, "rev-vdW-DF2": 1.62, "RPBE": 2.0, "ωB97M-V": 1.78}, "agreement": "The slab's 4 methods with dispersion agree on the sign, and span 0.18 eV, or 11% of r²SCAN+rVV10's value. RPBE, without dispersion, has the same sign as r²SCAN+rVV10.", "zero_point_term_to_add_eV": {"r²SCAN+rVV10": 0.03}}, {"quantity": "reverse barrier", "definition": "The energy of the saddle less that of the path's end.", "eV": {"r²SCAN+rVV10": 1.06, "CCSD(T) on a cluster": 1.3, "HSE06-D3(BJ)": 1.14, "rev-vdW-DF2": 1.03, "RPBE": 1.25, "ωB97M-V": 1.19}, "agreement": "The slab's 4 methods with dispersion span 0.16 eV, or 15% of r²SCAN+rVV10's value.", "zero_point_term_to_add_eV": {"r²SCAN+rVV10": -0.06}}, {"quantity": "largest rise", "definition": "Each method's own largest rise from one state to a later one, between the reactants and the products, among the states that it calculated. In r²SCAN+rVV10 it's from the path's start to the saddle.", "eV": {"r²SCAN+rVV10": 1.95, "CCSD(T) on a cluster": 2.29, "HSE06-D3(BJ)": 1.99, "rev-vdW-DF2": 1.82, "RPBE": 2.0, "ωB97M-V": 2.11}, "agreement": "The slab's 4 methods with dispersion span 0.29 eV, or 15% of r²SCAN+rVV10's value.", "zero_point_term_to_add_eV": {"r²SCAN+rVV10": 0.0}}, {"quantity": "adsorption energy", "definition": "The energy of the path's start less that of the reactants apart. It's negative where the gas binds, before it reacts. Only places near the reacting sites were searched.", "eV": {"r²SCAN+rVV10": -0.3, "CCSD(T) on a cluster": -0.31, "HSE06-D3(BJ)": -0.39, "rev-vdW-DF2": -0.21, "RPBE": 0.42, "ωB97M-V": -0.33}, "agreement": "The slab's 4 methods with dispersion agree on the sign, and span 0.18 eV, or 60% of r²SCAN+rVV10's value. RPBE, without dispersion, has the opposite sign to r²SCAN+rVV10.", "zero_point_term_to_add_eV": {"r²SCAN+rVV10": 0.03}}, {"quantity": "reaction energy", "definition": "The energy of the products apart less that of the reactants apart. It's negative where the step releases energy. The surface after was relaxed from this path's end, and may not be in its lowest form.", "eV": {"r²SCAN+rVV10": 0.81, "CCSD(T) on a cluster": 0.84, "HSE06-D3(BJ)": 0.63, "rev-vdW-DF2": 0.74, "RPBE": 0.73, "ωB97M-V": 0.78}, "agreement": "The slab's 4 methods with dispersion agree on the sign, and span 0.18 eV, or 22% of r²SCAN+rVV10's value. RPBE, without dispersion, has the same sign as r²SCAN+rVV10.", "zero_point_term_to_add_eV": {"r²SCAN+rVV10": 0.04}}, {"quantity": "reaction energy before anything leaves", "definition": "The energy of the path's end less that of the reactants apart.", "eV": {"r²SCAN+rVV10": 0.59, "CCSD(T) on a cluster": 0.68, "HSE06-D3(BJ)": 0.46, "rev-vdW-DF2": 0.59, "RPBE": 0.75, "ωB97M-V": 0.6}, "agreement": "The slab's 4 methods with dispersion agree on the sign, and span 0.14 eV, or 24% of r²SCAN+rVV10's value. RPBE, without dispersion, has the same sign as r²SCAN+rVV10.", "zero_point_term_to_add_eV": {"r²SCAN+rVV10": 0.09}}, {"quantity": "desorption energy of what leaves", "definition": "The energy of the products apart less that of the path's end. It includes the surface's relaxation afterwards, and no barrier to it was searched for.", "eV": {"r²SCAN+rVV10": 0.22, "CCSD(T) on a cluster": 0.16, "HSE06-D3(BJ)": 0.16, "rev-vdW-DF2": 0.15, "RPBE": -0.02, "ωB97M-V": 0.18}, "agreement": "The slab's 4 methods with dispersion agree on the sign, and span 0.07 eV, or 32% of r²SCAN+rVV10's value.", "zero_point_term_to_add_eV": {"r²SCAN+rVV10": -0.05}}], "rate_constants": {"about": "log₁₀ of rates in s⁻¹ over one saddle at one site, by harmonic transition-state theory. Each takes its method's energies, and r²SCAN+rVV10's quantum vibrations of the atoms that the zero-point terms cover, with those under 50 cm⁻¹ raised to that. The spread is that of the methods with dispersion. It isn't the whole error, since tunnelling, other paths, anharmonic motion and the other atoms' entropy are left out. None is given where a barrier is too low for the theory, or from a molecule that the method binds by under 3kT. They haven't been checked against measurements, and aren't rates of growth or etching.", "tables": [{"of": "From the gas over the saddle. It's for a free site and an ideal gas at 1 Torr, and holds while adsorbed molecules mostly desorb again. None is given where they would mostly fill the site.", "rates": [{"celsius": 150, "log10_per_second": {"r²SCAN+rVV10": -17.8, "CCSD(T) on a cluster": -21.7, "HSE06-D3(BJ)": -17.2, "rev-vdW-DF2": -17.4, "RPBE": -21.9, "ωB97M-V": -19.4}, "spread_in_decades": 4.5}, {"celsius": 250, "log10_per_second": {"r²SCAN+rVV10": -14.0, "CCSD(T) on a cluster": -17.1, "HSE06-D3(BJ)": -13.5, "rev-vdW-DF2": -13.6, "RPBE": -17.3, "ωB97M-V": -15.2}, "spread_in_decades": 3.6}, {"celsius": 350, "log10_per_second": {"r²SCAN+rVV10": -11.3, "CCSD(T) on a cluster": -14.0, "HSE06-D3(BJ)": -10.9, "rev-vdW-DF2": -11.0, "RPBE": -14.1, "ωB97M-V": -12.4}, "spread_in_decades": 3.1}]}, {"of": "From the path's start over the saddle. The molecule can desorb instead, so this doesn't rank gases by how readily they react.", "rates": [{"celsius": 150, "log10_per_second": {"r²SCAN+rVV10": -11.3, "CCSD(T) on a cluster": -15.4, "HSE06-D3(BJ)": -11.8, "rev-vdW-DF2": -9.8, "RPBE": null, "ωB97M-V": -13.3}, "spread_in_decades": 5.6}, {"celsius": 250, "log10_per_second": {"r²SCAN+rVV10": -6.9, "CCSD(T) on a cluster": -10.2, "HSE06-D3(BJ)": -7.3, "rev-vdW-DF2": -5.7, "RPBE": null, "ωB97M-V": -8.5}, "spread_in_decades": 4.5}, {"celsius": 350, "log10_per_second": {"r²SCAN+rVV10": -3.9, "CCSD(T) on a cluster": -6.7, "HSE06-D3(BJ)": -4.3, "rev-vdW-DF2": -2.9, "RPBE": null, "ωB97M-V": -5.3}, "spread_in_decades": 3.8}]}, {"of": "Backwards from the path's end over the saddle. The molecule can desorb instead, so this doesn't rank gases by how readily they react.", "rates": [{"celsius": 150, "log10_per_second": {"r²SCAN+rVV10": -0.5, "CCSD(T) on a cluster": null, "HSE06-D3(BJ)": -1.4, "rev-vdW-DF2": null, "RPBE": null, "ωB97M-V": -2.0}}, {"celsius": 250, "log10_per_second": {"r²SCAN+rVV10": 1.7, "CCSD(T) on a cluster": null, "HSE06-D3(BJ)": null, "rev-vdW-DF2": null, "RPBE": null, "ωB97M-V": null}}, {"celsius": 350, "log10_per_second": {"r²SCAN+rVV10": 3.2, "CCSD(T) on a cluster": null, "HSE06-D3(BJ)": null, "rev-vdW-DF2": null, "RPBE": null, "ωB97M-V": null}}]}]}, "states": {"about": "All of these are r²SCAN+rVV10's, unless a key names another method. An atom's number is its place in the cell, and a bonded neighbour is any atom within about 1.3 times the sum of the covalent radii, which at a saddle can be a mere contact. Energies count from the surface before the step, with any arriving gas far away. An imaginary wavenumber is from DFT's curvature along a direction that the optimiser's model gave, so its size is a lower limit. Stiff vibrations are the harmonic ones above 1300 cm⁻¹, of the atoms around the reacting bonds alone. A slab's gap and edges are those of the whole thin slab at its k-points, surface states and underside included, so they aren't the material's own. Where a molecule has no bound empty level, its LUMO is a state of its box. The dipole is the whole cell's, and is positive where its positive end is on top.", "in_order": [{"state": "the surface before the step", "is": "a minimum", "lengths_Å": {"F90–Si75": 1.56}, "bonded_neighbours_Å": {"Si75": "F90 1.56, O89 1.61, O80 1.61, O73 1.61", "F90": "Si75 1.56"}, "bader_charges_e": {"Si75": 3.37, "F90": -0.85}, "gap_eV": {"r²SCAN+rVV10": 6.57, "HSE06-D3(BJ)": 7.71}, "band_edges_from_the_vacuum_eV": {"r²SCAN+rVV10": {"highest_filled": -9.01, "lowest_empty": -2.44}, "HSE06-D3(BJ)": {"highest_filled": -9.99, "lowest_empty": -2.28}}, "dipole_e_Å": -1.03}, {"state": "the arriving gas", "is": "a molecule of HI", "lengths_Å": {"H96–I97": 1.61}, "stiff_vibrations_per_cm": [2320], "bonded_neighbours_Å": {"H96": "I97 1.61", "I97": "H96 1.61"}, "bader_charges_e": {"H96": -0.06, "I97": 0.06}, "homo_lumo_gap_eV": {"r²SCAN+rVV10": 5.61, "HSE06-D3(BJ)": 6.19}}, {"state": "the path's start", "is": "a minimum", "energy_eV": -0.3, "lengths_Å": {"I97–Si75": 4.06, "H96–F90": 2.28, "H96–I97": 1.62, "F90–Si75": 1.57}, "stiff_vibrations_per_cm": [2301], "bonded_neighbours_Å": {"Si75": "F90 1.57, O89 1.61, O73 1.61, O80 1.61", "F90": "Si75 1.57", "H96": "I97 1.62", "I97": "H96 1.62"}, "bader_charges_e": {"Si75": 3.37, "F90": -0.86, "H96": -0.03, "I97": 0.08, "sum over the atoms from the gas": 0.05}, "gap_eV": {"r²SCAN+rVV10": 4.98, "HSE06-D3(BJ)": 5.62}, "dipole_e_Å": -0.94}, {"state": "the saddle", "is": "a saddle", "energy_eV": 1.65, "lengths_Å": {"I97–Si75": 2.83, "H96–F90": 1.06, "H96–I97": 2.0, "F90–Si75": 1.86}, "angles_deg": {"H96–I97–Si75": 52, "F90–Si75–I97": 72, "I97–H96–F90": 138, "Si75–F90–H96": 97}, "imaginary_wavenumber_per_cm": 211, "stiff_vibrations_per_cm": [1838], "bonded_neighbours_Å": {"Si75": "O73 1.61, O89 1.62, O80 1.63, F90 1.86, I97 2.83", "F90": "H96 1.06, Si75 1.86", "H96": "F90 1.06, I97 2.00", "I97": "H96 2.00, Si75 2.83"}, "bader_charges_e": {"Si75": 3.2, "F90": -0.79, "H96": 0.59, "I97": -0.46}, "gap_eV": {"r²SCAN+rVV10": 4.74, "HSE06-D3(BJ)": 5.41}, "dipole_e_Å": -0.8}, {"state": "the path's end", "is": "a minimum", "energy_eV": 0.59, "lengths_Å": {"I97–Si75": 2.42, "H96–F90": 0.93, "H96–I97": 2.7, "F90–Si75": 3.67}, "stiff_vibrations_per_cm": [3885], "bonded_neighbours_Å": {"Si75": "O73 1.61, O89 1.61, O80 1.62, I97 2.42", "F90": "H96 0.93", "H96": "F90 0.93", "I97": "Si75 2.42"}, "bader_charges_e": {"Si75": 3.17, "F90": -0.74, "H96": 0.71, "I97": -0.61}, "gap_eV": {"r²SCAN+rVV10": 5.49, "HSE06-D3(BJ)": 6.15}, "dipole_e_Å": -0.87}, {"state": "the surface after the step", "is": "a minimum", "lengths_Å": {"I97–Si75": 2.4}, "bonded_neighbours_Å": {"Si75": "O89 1.62, O80 1.62, O73 1.62, I97 2.40", "I97": "Si75 2.40"}, "bader_charges_e": {"Si75": 3.16, "I97": -0.62}, "gap_eV": {"r²SCAN+rVV10": 5.18, "HSE06-D3(BJ)": 5.84}, "band_edges_from_the_vacuum_eV": {"r²SCAN+rVV10": {"highest_filled": -7.48, "lowest_empty": -2.29}, "HSE06-D3(BJ)": {"highest_filled": -7.96, "lowest_empty": -2.12}}, "dipole_e_Å": -0.91}, {"state": "the leaving gas", "is": "a molecule of HF", "lengths_Å": {"H96–F90": 0.92}, "stiff_vibrations_per_cm": [4093], "bonded_neighbours_Å": {"F90": "H96 0.92", "H96": "F90 0.92"}, "bader_charges_e": {"F90": -0.72, "H96": 0.72}, "homo_lumo_gap_eV": {"r²SCAN+rVV10": 9.74, "HSE06-D3(BJ)": 10.74}}]}, "structures": {"about": "Positions in Å of the reacting groups and the atoms that hold them, with the vacuum along +z. The minima and saddles are r²SCAN+rVV10's. The slab is periodic in its plane, so two bonded atoms may be printed a cell apart.", "the path's start": "O73 2.71 8.64 15.10; Si75 1.69 7.47 15.52; O80 0.28 8.10 15.98; O89 1.43 6.42 14.33; F90 2.29 6.69 16.74; H96 3.89 5.34 15.84; I97 4.72 4.97 14.51", "the saddle": "O73 2.83 8.57 15.18; Si75 1.82 7.38 15.55; O80 0.38 8.02 15.98; O89 1.35 6.49 14.28; F90 2.14 7.32 17.38; H96 2.88 6.56 17.37; I97 3.70 5.32 16.03", "the path's end": "O73 2.70 8.65 15.04; Si75 1.74 7.44 15.52; O80 0.30 8.04 15.96; O89 1.50 6.38 14.32; F90 3.92 9.58 17.55; H96 3.84 8.70 17.82; I97 2.73 6.27 17.39"}, "notes_on_the_results": {"doubts": ["This is one patch of 1.5 nm² of one glass, whose sites differ from each other and from other patches'. It has strained small rings, and hollows about 5 Å deep. Its highest filled level lies at its back."]}, "run_times": ["search for a molecule's low forms with the learned potential OrbMol-v2, 2 runs (2 atoms): 9 to 16 s each on 8 vCPUs (AMD EPYC).", "search for the step's paths with the learned potential PET-MAD and D3(BJ) (97 atoms): 3,154 s on 16 vCPUs (AMD EPYC).", "r²SCAN+rVV10 relaxation, with the learned potential PET-MAD choosing the steps, 8 runs (95 to 97 atoms): 45 to 493 s each on 16 vCPUs (AMD EPYC, Intel Xeon).", "r²SCAN+rVV10 single point, with a search for lower electronic states, 11 runs (95 to 97 atoms): 70 to 150 s each on 16 vCPUs (AMD EPYC, Intel Xeon, Intel Xeon 6975P-C).", "r²SCAN+rVV10 relaxation of a molecule in the DFT code, with the learned potential PET-MAD choosing the steps, 3 runs (2 atoms): 13 to 21 s each on 8 vCPUs (AMD EPYC, Intel Xeon).", "r²SCAN+rVV10 single point of a molecule in the DFT code, with a search for lower electronic states, 5 runs (2 atoms): 14 to 56 s each on 8 vCPUs (AMD EPYC, Intel Xeon).", "r²SCAN+rVV10 search for saddles and their ends in the DFT code, with the learned potential PET-MAD choosing the steps (97 atoms): 1,067 s on 16 vCPUs (Intel Xeon).", "rev-vdW-DF2 single point of a molecule in the DFT code, with a search for lower electronic states, 4 runs (2 atoms): 14 to 21 s each on 8 vCPUs (AMD EPYC).", "RPBE single point of a molecule in the DFT code, with a search for lower electronic states, 4 runs (2 atoms): 8 to 11 s each on 8 vCPUs (AMD EPYC).", "HSE06-D3(BJ) single point of a molecule in the DFT code, with a search for lower electronic states, 4 runs (2 atoms): 13 to 23 s each on 8 vCPUs (AMD EPYC, Intel Xeon).", "ωB97M-V single point of a molecule in the DFT code, with a search for lower electronic states, 4 runs (2 atoms): 36 to 90 s each on 8 vCPUs (AMD EPYC).", "rev-vdW-DF2 single point, with a search for lower electronic states, 3 runs (95 atoms): 32 to 123 s each on 16 vCPUs (AMD EPYC, Intel Xeon).", "RPBE single point, with a search for lower electronic states, 3 runs (95 atoms): 23 to 36 s each on 16 vCPUs (AMD EPYC).", "HSE06-D3(BJ) single point, with a search for lower electronic states, 2 runs (95 atoms): 13 s each on one H200.", "ωB97M-V single point, with a search for lower electronic states, 2 runs (95 atoms): 22 to 24 s each on one H200.", "rev-vdW-DF2 single points on 4 structures in the DFT code, with a search for lower electronic states (97 atoms): 243 s on 16 vCPUs (Intel Xeon).", "RPBE single points on 4 structures in the DFT code, with a search for lower electronic states (97 atoms): 90 s on 16 vCPUs (AMD EPYC).", "HSE06-D3(BJ) single points on 4 structures in the DFT code, with a search for lower electronic states (97 atoms): 62 s on one H100.", "ωB97M-V single points on 4 structures in the DFT code, with a search for lower electronic states (97 atoms): 99 s on one H100.", "r²SCAN+rVV10 force constants by finite differences in the DFT code, 5 runs (95 to 97 atoms): 213 to 1,131 s each on 16 vCPUs (AMD EPYC, Intel Xeon).", "r²SCAN+rVV10 force constants by finite differences in the DFT code, 2 runs (2 atoms): 35 to 41 s each on 8 vCPUs (AMD EPYC).", "search for bound states with the learned potential PET-MAD and D3(BJ) (97 atoms): 270 s on 16 vCPUs (AMD EPYC).", "search for low forms with the learned potential PET-MAD and D3(BJ) (95 atoms): 1,217 s on 16 vCPUs (AMD EPYC).", "HSE06-D3(BJ) single point, with a search for lower electronic states (95 atoms): 198 s on 16 vCPUs (AMD EPYC).", "ωB97M-V single point, with a search for lower electronic states (95 atoms): 1,012 s on 16 vCPUs (Intel Xeon).", "r²SCAN+rVV10 relaxation of a molecule in the DFT code, with the learned potential OrbMol-v2 choosing the steps, 2 runs (2 atoms): 12 s each on 16 vCPUs (AMD EPYC).", "single points of a molecule or a capped cluster in HSE06-D3(BJ), ωB97M-V, r²SCAN+rVV10, in a triple-zeta basis, in the DFT code, 7 runs (2 to 10 atoms): 3 to 12 s each on 8 vCPUs (AMD EPYC, AMD EPYC 9755, Intel Xeon).", "CCSD(T) of a molecule or a capped cluster in a triple-zeta basis, with MP2 in a quadruple-zeta one, in the DFT code, 3 runs (2 to 8 atoms): 3 to 15 s each on 8 vCPUs (AMD EPYC, AMD EPYC 9755).", "CCSD(T) of a molecule or a capped cluster in a triple-zeta basis, with MP2 in a quadruple-zeta one, in the DFT code, 4 runs (8 to 10 atoms): 18 to 62 s each on 16 vCPUs (AMD EPYC, Intel Xeon)."]}